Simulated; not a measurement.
{"material": "A free film of non-polar orthorhombic (Pbcn) ZrO2 with (100) faces, 6 layers of cations thick, at its crystal's own lattice, with 1 × (H2O taken up) on each face of the cell", "series": ["A free film of ZrO2 with faces that come from the fluorite cube's {100}, 6 layers of cations thick, at its crystal's own lattice, with 1 × (H2O taken up) on each face of the cell. What changes is the phase and its face.", "A free film of non-polar orthorhombic (Pbcn) ZrO2 with (100) faces, 6 layers of cations thick, at its crystal's own lattice, with both faces ended alike. What changes is the ending.", "A free film of a compound in the phase non-polar orthorhombic (Pbcn) with (100) faces, 6 layers of cations thick, at its crystal's own lattice, with 1 × (H2O taken up) on each face of the cell. What changes is the compound.", "A free film of non-polar orthorhombic (Pbcn) ZrO2 with (100) faces, 6 layers of cations thick, at its crystal's own lattice, with n × (H2O taken up) on each face of the cell. What changes is the number n."], "method": "Plane-wave PAW DFT in VASP 6.6.1, with static nuclei and a 600 eV cutoff, on a neutral periodic film of Zr12O26H4 with 14 Å of vacuum and a dipole correction. It was cut from the crystal's r²SCAN+rVV10 structure (indexed on a cell of 5.029, 5.615 and 5.183 Å at 90.0°, 90.0° and 90.0°), with a face of 5.183 × 5.615 Å at 90.0°. Energies are on a 2×2 k-mesh that is shifted off Γ. Levels are on a 2×2 one with Γ, which can miss a band's edge, and so are HSE06's energies, as differences from r²SCAN+rVV10's. One-shot HSE06 is HSE06's energy and levels on r²SCAN+rVV10's orbitals, without self-consistency. There is no vibrational energy, substrate or electrode. The learned potential PET-MAD, with an electrostatic term of ours, relaxed 453 arrangements of a face on 1 cut of the crystal, with the inside held, and then 48 whole films. It also relaxed 10 starts made from the forms that like films take at another thickness or strain, in a smaller cell or in a like compound. This film comes from such a start. With steps from PET-MAD, r²SCAN+rVV10 relaxed 4 structures, and this is the lowest that keeps the phase. The others ended +0.23, +0.35 and +0.39 eV from it. No larger cell was searched, and no other phase unless this film or a like one fell into it. Every atom was free, with no symmetry. The other functionals' values are single points on that structure and on its crystal's. By our own marks, a film keeps its phase if at most a twentieth of its middle layers' bonds break, as few are new, and as vectors they lie within 0.35 Å of the crystal's on average. A bond that moves by over 1.2 Å counts as broken.", "known_errors": ["r²SCAN+rVV10's adsorption energies of water, with no vibrations, against 10 heats measured on oxides' powders: 39% off on average (our mark is 25%), and 10 are too large in size; the changes between them are 59% off (mark 50%), and 26 of 33 go the right way. This missed our marks.", "r²SCAN+rVV10's adsorption energies of water and ammonia, with no vibrations, against 6 from thermal desorption off single faces of TiO2 and MgO: 24% off on average (our mark is 25%), and 5 are too large in size; the changes between them are 40% off (mark 50%), and 6 of 6 go the right way. This met our marks.", "r²SCAN+rVV10's surface energies with water, against 7 measured on powders: 62% off on average (our mark is 25%), and 0 are too large in size; the changes between them are 92% off (mark 50%), and 13 of 17 go the right way. This missed our marks.", "The crystals' ionisation energies in HSE06, one-shot or self-consistent, against 9 from photoemission on oxides and GaN: 7% off on average (our mark is 10%), and 3 are too large in size; the changes between them are 71% off (mark 50%), and 24 of 27 go the right way. This missed our marks.", "A search with twice the effort, from another seed, found a lower form, by over 0.02 J/m², in 3 of 34 films with an ending or moved ions that keep their phase. The largest gain was 0.09 J/m², or 8% of their mean surface energy.", "The records give the forms so found, but a film with no such start may have missed as much.", "With hydrogen on the faces, the levels depend on which of several nearly tied arrangements is lowest. In 33 of our first 94 watered films with several forms, those within 0.1 eV of each other differed by over 0.5 eV in the vacuum's step, and by up to 1.9 eV, or 30% of an ionisation energy.", "In PBEsol, Quantum ESPRESSO's energies for each area differ from VASP's by 1.1% on average, in 82 of our bare films.", "On average over the 319 of our bare ZrO2 films that had both, one-shot HSE06 differs from self-consistent HSE06 by 0.2% in the energy for each area, +0.05 eV (+0.6%) in the ionisation energy and +0.12 eV (+2.4%) in the gap."], "doubts": ["It was cut through a plane of cations, which left at least one face grooved or stepped, with its outer plane only partly filled. Its layers here are equal groups of cations in order of their heights as cut, and one may span two planes.", "Some of these results are doubtful; see the notes after them."], "thickness_at_the_crystal's_density_nm": 1.51, "r²SCAN+rVV10_phase": "Of the 42 bonds that its middle has as cut, it has broken 0, and it has made 0 new. As vectors they lie 0.08 Å from the crystal's. The coordination there is 5.8. So it keeps its phase.", "energies": {"about": "The film's energy over that of its crystal and the gases, for the area of its two faces, so it's their mean. The cell takes up 2 H2O, as free molecules at 0 K.", "surface_energy_J_per_m2": {"r²SCAN+rVV10": 0.895, "r²SCAN": 0.731, "PBEsol": 0.623, "LDA": 0.672, "one-shot HSE06": 0.656, "HSE06": 0.651, "spread_as_percent_of_the_main_value": 30}, "the_compound's_usual_phase": "monoclinic (P2₁/c)", "the_film's_energy_over_that_phase's_crystal_and_the_gases_meV_per_cation": {"r²SCAN+rVV10": 413.4, "r²SCAN": 347.3, "PBEsol": 348.2, "LDA": 401.5, "one-shot HSE06": 307.2, "HSE06": 309.1}, "its_own_crystal's_part_of_that_meV_per_cation": {"r²SCAN+rVV10": 142.5, "r²SCAN": 125.9, "PBEsol": 159.5, "LDA": 198.1, "one-shot HSE06": 108.6, "HSE06": 112.1}, "coverage": "3.44 × (H2O taken up) per nm²", "energy_of_the_change_from_the_bare_film_eV": {"for": "each (H2O taken up)", "r²SCAN+rVV10": -2.486, "r²SCAN": -2.396, "PBEsol": -2.3, "LDA": -2.656, "one-shot HSE06": -2.465, "HSE06": -2.454, "methods_agree_on_the_sign": "yes"}}, "r²SCAN+rVV10_stress": {"about": "The film's stress beyond its crystal's, as the mean of its two faces. It's positive where a face would shrink, and x is along the cell's first axis.", "surface_stress_N_per_m": {"xx": -0.53, "yy": 1.07, "xy": -2.0}}, "levels_eV": {"the_top's_vacuum_over_the_bottom's": {"r²SCAN+rVV10": -0.03, "r²SCAN": -0.03, "PBEsol": -0.03, "LDA": -0.04, "HSE06": -0.04}, "about_the_edges": "Against the vacuum beside each face. The film's own edges are its last filled and first empty levels, wherever in the film they lie. The crystal's edges are those of the bulk, placed by the mean potential at the middle layers' cations, so they leave out surface states and confinement.", "the_film's_own_edges": {"r²SCAN+rVV10": {"top": {"ionisation_energy": 6.29, "electron_affinity": 1.54}, "bottom": {"ionisation_energy": 6.32, "electron_affinity": 1.58}, "gap": 4.74}, "one-shot HSE06": {"top": {"ionisation_energy": 7.04, "electron_affinity": 1.06}, "bottom": {"ionisation_energy": 7.07, "electron_affinity": 1.09}, "gap": 5.98}, "HSE06": {"top": {"ionisation_energy": 7.05, "electron_affinity": 1.16}, "bottom": {"ionisation_energy": 7.09, "electron_affinity": 1.2}, "gap": 5.89}}, "the_crystal's_edges": {"r²SCAN+rVV10": {"top": {"ionisation_energy": 6.37, "electron_affinity": 1.29}, "bottom": {"ionisation_energy": 6.4, "electron_affinity": 1.32}, "gap": 5.08}, "one-shot HSE06": {"top": {"ionisation_energy": 7.12, "electron_affinity": 0.78}, "bottom": {"ionisation_energy": 7.16, "electron_affinity": 0.81}, "gap": 6.34}, "HSE06": {"top": {"ionisation_energy": 7.14, "electron_affinity": 0.89}, "bottom": {"ionisation_energy": 7.17, "electron_affinity": 0.92}, "gap": 6.25}}, "change_in_the_crystal's_ionisation_energy_from_the_bare_film_as_the_faces'_mean": {"r²SCAN+rVV10": -1.5, "one-shot HSE06": -1.51, "HSE06": -1.5, "methods_agree_on_the_sign": "yes"}}, "r²SCAN+rVV10_structure": {"about": "Coordinations are Hoppe's effective ones, with their weighted bond lengths. An anion's charge is Bader's, with its hydrogens'. A face's anions are those down to 1.2 Å under its outer layer of cations.", "space_group_within_0.05_A": "P1", "its_cut_leaves_two_like_faces": true, "the_crystal": {"coordination": 5.7, "bond_A": 2.096, "bader_charge_e": 2.69, "anions": ["8 O on 3 cations at 2.11 Å, -1.34 e"]}, "layers_of_cations_from_the_top": {"coordination": [5.3, 5.9, 5.8, 5.8, 5.9, 5.3], "bond_A": [2.059, 2.113, 2.099, 2.099, 2.114, 2.059], "bader_charge_e": [2.64, 2.69, 2.69, 2.69, 2.69, 2.64]}, "each_face's_anions_and_any_foreign_ones_inside": {"top": ["1 O on 2 cations at 2.04 Å, -1.31 e", "2 O on 3 cations at 2.10 Å, -1.30 e", "1 OH on 1 cation at 1.95 Å, -0.67 e", "1 OH on 2 cations at 2.16 Å, -0.70 e"], "bottom": ["1 O on 2 cations at 2.05 Å, -1.31 e", "2 O on 3 cations at 2.10 Å, -1.30 e", "1 OH on 1 cation at 1.96 Å, -0.67 e", "1 OH on 2 cations at 2.16 Å, -0.70 e"]}, "cell_A": [[5.183, 0.0, 0.0], [0.0, 5.615, 0.0], [0.0, 0.0, 33.9]], "fractional_positions": {"H": "0.3971 0.7971 0.7930; 0.8866 0.0855 0.6954; 0.1134 0.9147 0.3041; 0.6005 0.1946 0.2070", "O": "0.3129 0.7603 0.7687; 0.0740 0.0724 0.6925; 0.5111 0.4839 0.6877; 0.0350 0.5832 0.6834; 0.5621 0.9583 0.6801; 0.9269 0.3826 0.6183; 0.4268 0.5873 0.6139; 0.9270 0.8954 0.6063; 0.4197 0.1032 0.6061; 0.5629 0.9086 0.5396; 0.0589 0.0911 0.5393; 0.0594 0.5884 0.5346; 0.5639 0.4073 0.5336; 0.4362 0.5930 0.4659; 0.9407 0.4127 0.4649; 0.9411 0.9100 0.4603; 0.4371 0.0918 0.4600; 0.5801 0.8972 0.3935; 0.0726 0.1052 0.3932; 0.5729 0.4132 0.3856; 0.0728 0.6180 0.3813; 0.4383 0.0420 0.3195; 0.9648 0.4177 0.3161; 0.4885 0.5167 0.3118; 0.9261 0.9283 0.3070; 0.6862 0.2391 0.2308", "Zr": "0.3076 0.7707 0.7111; 0.2638 0.3011 0.6514; 0.7473 0.6921 0.6471; 0.7482 0.1979 0.5742; 0.2503 0.8056 0.5733; 0.2492 0.3021 0.4999; 0.7504 0.6986 0.4996; 0.7493 0.1952 0.4263; 0.2514 0.8027 0.4253; 0.2522 0.3087 0.3525; 0.7357 0.6997 0.3481; 0.6921 0.2298 0.2884"}}, "notes_on_the_results": {"doubts": ["ZrO2's free Pbcn crystal isn't quite a minimum in r²SCAN+rVV10. ", "It lies on another cut of the crystal than the one that breaks the fewest bonds, on which it ended higher or left its phase. Like films may lie on either cut, and a difference between them can be mainly due to that.", "The bare film that its change counts from lies on another cut of the crystal, so that change includes rearranging the film from one cut to the other.", "The bare film that its change counts from is only metastable, 0.59 J/m² over one that has left the phase, in r²SCAN+rVV10."]}, "run_times": ["a crystal's r²SCAN+rVV10 relaxation in VASP, with steps from PET-MAD, 3 runs (12 atoms): 274 to 835 s each on 16 vCPUs (AMD EPYC, Intel Xeon).", "a search of the faces with the learned potential PET-MAD, 5 runs (36 to 42 atoms): 157 to 370 s each on 16 vCPUs (AMD EPYC, Intel Xeon).", "a film's r²SCAN+rVV10 relaxation in VASP, with steps from PET-MAD, 10 runs (36 to 42 atoms): 567 to 1,173 s each on 16 vCPUs (AMD EPYC, Intel Xeon).", "relaxations with the learned potential PET-MAD, 8 runs (36 to 42 atoms): 27 to 82 s each on 8 vCPUs (AMD EPYC, Intel Xeon).", "a film's single points in VASP, in r²SCAN+rVV10, r²SCAN, PBEsol and the LDA, with Bader's charges by critic2, 2 runs (36 to 42 atoms): 607 to 911 s each on 16 vCPUs (AMD EPYC).", "a film's one-shot HSE06 single point in VASP, after one in r²SCAN+rVV10, 2 runs (36 to 42 atoms): 412 to 415 s each on 16 vCPUs (AMD EPYC, Intel Xeon).", "a film's HSE06 single point in VASP, after one in r²SCAN+rVV10, 2 runs (36 to 42 atoms): 1,801 to 1,962 s each on 32 vCPUs (Intel Xeon).", "a crystal's single points in VASP, in r²SCAN+rVV10, r²SCAN, PBEsol and the LDA, with Bader's charges by critic2 (12 atoms): 203 s on 8 vCPUs (AMD EPYC).", "a crystal's one-shot HSE06 single point in VASP, after one in r²SCAN+rVV10, 3 runs (12 atoms): 144 to 199 s each on 8 vCPUs (AMD EPYC).", "a crystal's HSE06 single point in VASP, after one in r²SCAN+rVV10 (12 atoms): 661 s on 16 vCPUs (AMD EPYC).", "a crystal's single points in VASP, in r²SCAN+rVV10, r²SCAN, PBEsol and the LDA, with Bader's charges by critic2, 2 runs (12 atoms): 179 to 256 s each on 16 vCPUs (AMD EPYC).", "a crystal's HSE06 single point in VASP, after one in r²SCAN+rVV10, 2 runs (12 atoms): 838 to 1,148 s each on 32 vCPUs (AMD EPYC).", "a molecule's r²SCAN+rVV10 relaxation in VASP, and its single points in the other functionals (3 atoms): 457 s on 16 vCPUs (AMD EPYC)."]}